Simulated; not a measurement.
{"formula": "AgCu4F8", "space_group": "C2/m", "property": "magnetic ground state among collinear orders", "method": {"name": "r²SCAN", "program": "dft", "known_error": "On oxides and halides that come out as metals without a U in our tests, it told rightly whether a magnet has a net moment or is an antiferromagnet in 25 of 44, and gave moments to 32 of 38 that have no magnetic order. Its competing phases and elements may have used any of our builds. Put on one zero, their energies agreed within 0.13 meV per atom in nine of ten, but about one magnetic run in fifty ended in another state."}, "notes": ["The moments are spins alone, and a site's is that within a sphere whose radius is about 0.4 of its atom's shortest bond.", "A label such as Cu1 counts that element's sites, in the structure's order.", "Without a U, r²SCAN can turn an insulating oxide or halide with moments into a metal.", "r²SCAN can give a metal moments that are too large, or that the real one lacks, and can choose the wrong order."], "caution": "Some of these results are doubtful; see the notes after them.", "values": {"magnetic_order": "ferromagnetic", "kind_of_order_is_decided_in_this_method": false, "net_moment_μB_per_formula_unit": 3.0, "magnetisation_T": 0.18, "site_moments_μB": {"Cu1": 0.62, "Cu2": 0.59, "F1": 0.08, "F2": 0.08, "F3": 0.07}, "spin_polarisation_at_fermi_level_percent": -100, "whole_band_gap_of_the_insulating_spin_eV": 2.81, "list_of_orders": [{"order": "parallel spins", "energy_meV_per_magnetic_atom": 0}, {"order": "spins opposed in none of the Cu1–Cu1 pairs at 2.92 Å, none of the Cu2–Cu2 pairs at 2.98 Å, none of the Cu1–Cu2 pairs at 3.24 Å and all of the Cu2–Cu2 pairs at 5.24 Å", "energy_meV_per_magnetic_atom": 2.2}, {"order": "spins opposed in none of the Cu1–Cu1 pairs at 2.92 Å, none of the Cu2–Cu2 pairs at 2.98 Å, all of the Cu1–Cu2 pairs at 3.24 Å and none of the Cu2–Cu2 pairs at 5.24 Å", "energy_meV_per_magnetic_atom": 5.2}, {"order": "spins opposed in all of the Cu1–Cu1 pairs at 2.92 Å, all of the Cu2–Cu2 pairs at 2.98 Å, half of the Cu1–Cu2 pairs at 3.24 Å and all of the Cu2–Cu2 pairs at 5.24 Å", "energy_meV_per_magnetic_atom": 12.9}]}, "structure": {"cell": {"a": 11.123, "b": 5.921, "c": 7.401, "beta": 128.03}, "sites": [["Ag", "2a", 0, 0, 0], ["Cu", "4h", 0, 0.2531, 0.5], ["Cu", "4i", 0.2672, 0, 0.0067], ["F", "4i", 0.0094, 0, 0.338], ["F", "4i", 0.492, 0, 0.6668], ["F", "8j", 0.2315, 0.2419, 0.1558]], "relaxed_in": "r²SCAN", "starting_structure": "a calculated one from the Alexandria database"}, "ground_state": {"method": "r²SCAN", "program": "dft", "energy_above_hull_meV_per_atom": 128}, "notes_on_the_results": {"notes": ["By their coarse meshes of k-points, the list's energies can be several meV off.", "The polarisation is averaged over about 0.1 eV, and is negative since it favours the minority spin.", "The magnetic order is undecided, since the lowest states are too close to rank with confidence. One of them has opposed spins and no net moment, and the values are for another.", "This is the lowest state found from 14 collinear starts. The list's distances and energies, per Cu, are from rougher runs with fewer k-points, on the structure relaxed from parallel spins. With the full k-points, and relaxed only where that promised a gain, the best other state lies 2.2 meV per Cu higher. The list leaves out further states, from +5.8 up.", "The ground state's Fermi level lies about 0.1 eV above a gap of about 1.0 eV, with 1 electron between them for every 13 atoms. It is a half-metal, with its gap in the majority spin."]}}